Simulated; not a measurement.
{"formula": "ZrMo2O8", "space_group": "C2/m", "property": "point defect", "of": {"defect": "F on O's site", "site": ["O", "4i", 0.3882, 0, 0.6325]}, "method": {"name": "HSE06 supercell at one k-point, with the atoms relaxed from where r²SCAN+rVV10 left them after a search in PBEsol, and corrected for its size, with r²SCAN+rVV10's changes of energy in a larger supercell of 132 atoms", "program": "VASP 6.6.1, with our DFT code for the band gap and the permittivities, and pydefect 0.10.1 for the correction", "known_error": "Twenty donors' levels were 0.13 eV from measured ones on average, but the eight deeper than 0.1 eV were 0.3 off and the worst 1.2; those tests had no larger supercell and no relaxation in the hybrid."}, "notes": ["Only the nearest neighbours are listed, so longer bonds may be left out. An element's sites are numbered in the order in which the structure lists them.", "In such a compound of Mo, HSE06's gap may be too wide as well as too narrow, and the levels' depths err with it.", "The remaining notes are on the crystal's structure and ground state.", "In a wide-gap oxide of Ti, V, Nb, Ta, Mo or W, the gap in r²SCAN+rVV10 is typically 0 to 15% below the measured edge of absorption, by our tests."], "caution": "Some of these results are doubtful; see the notes after them.", "values": {"host_band_gap_eV": 4.43, "stable_charges": [1, 0], "further_charges_may_be_stable": true, "transition_levels": [{"charges": "+1/0", "above_valence_band_eV": 3.56, "below_conduction_band_eV": 0.86}], "capture_of_a_carrier": {"charge_before": 0, "captures": "hole", "zero_phonon_line_eV": 3.56, "relaxation_energy_eV": 1.28, "mean_phonon_energy_meV": 88, "huang_rhys_factor": 14.4, "classical_barrier_to_nonradiative_capture_eV": 1.02, "emission_peak_if_radiative_eV": 2.29, "emission_width_at_300_K_eV": 0.82}}, "structure": {"cell": {"a": 9.713, "b": 6.024, "c": 5.383, "beta": 94.35}, "sites": [["Zr", "2a", 0, 0, 0], ["Mo", "4i", 0.3452, 0, 0.3172], ["O", "4i", 0.1612, 0, 0.284], ["O", "4i", 0.3882, 0, 0.6325], ["O", "8j", 0.107, 0.2446, 0.8243]], "relaxed_in": "r²SCAN+rVV10", "starting_structure": "a calculated one from the Materials Project"}, "ground_state": {"method": "r²SCAN+rVV10", "program": "our DFT code", "energy_above_hull_meV_per_atom": 26, "magnetic_order": "none"}, "notes_on_the_results": {"notes": ["Charges from +1 to −1 were calculated, in a supercell of 66 atoms whose images lie 9.7 Å apart. There, at one mean-value k-point, away from Γ, VASP relaxed 25 defect structures with PBEsol, and then, with r²SCAN+rVV10, the best at each charge that the defect held. A relaxation stops, often at its first step in the second functional, once it is predicted to gain under 4 meV more in the first or 8 meV in the second, and that gain is counted. One that runs out of steps may have up to 50 meV left. The size correction (after Kumagai and Oba) uses a static permittivity of 10 to 24 by axis. Each of three sites of O had its own search through the charges. The numbers here are for the site O2, on which the defect costs least in r²SCAN+rVV10, to within 0.05 eV, at a charge of 0.", "VASP then relaxed the perfect cell and four of the defect's structures in HSE06, on the same lattice but without dispersion forces. The perfect cell's atoms moved by up to 0.05 Å, which gained 0.39 eV, and the defect's structures were given the same moves beforehand. The valence-band top is the perfect cell's highest level, moved by r²SCAN's step from its k-point to the true top. The gap of 4.43 eV is HSE06's by our DFT code on r²SCAN's structure, plus the 0.14 eV by which relaxing widened it at the cell's k-point.", "With r²SCAN+rVV10, VASP also relaxed the states that are stable or nearly so in a larger supercell, of 132 atoms whose images lie 12.3 Å apart, and corrected them likewise. That changed their energies by −0.03 eV at +1 and 0.00 eV at 0. HSE06 wasn't run in that cell, and its energies at those charges are given the same changes.", "As the Fermi level rises through the gap, the defect's charge goes from +1 to 0. (+1/0) lies 3.56 eV above the valence-band top and 0.86 eV below the conduction-band bottom. No negative state was found to be stable in the gap (but no starting structure put a second electron into the first one's distortion).", "Counting from the valence-band top, the study from r²SCAN+rVV10's energies, in HSE06's gap of 4.29 eV on r²SCAN's structure, has (+1/0) at 3.01 eV. That study's energy at a charge of 0 isn't plain r²SCAN's, whose self-interaction tends to spread a carrier. The trapped electron's energy is taken from its orbital, as calculated in the same structure without that carrier.", "At a charge of +1, it has 1 Mo at 1.86 Å, where O had 1 Mo at 1.70 Å, and lies 0.3 Å off the site. At a charge of 0, with one unpaired electron and 84% of the atoms' spin on one Mo, it has 1 Mo at 1.90 Å, where O had 1 Mo at 1.70 Å.", "At a charge of −1 the run of a structure that isn't among the stable ones in r²SCAN didn't finish soundly, and is left out.", "The defect's own relaxation in HSE06 gained 0.02 eV at +1 and 0.04 eV at 0. With self-interaction taken out, the study in r²SCAN traps an electron 1.28 eV from the conduction-band bottom, at a charge of 0. Methods can differ by half an eV or more on such a carrier, even on one structure.", "At a charge of 0 the defect can capture a hole from the valence-band top, which frees 3.56 eV. The atoms then move, by 2.9 amu^½ Å in mass-weighted distance, and give 1.28 eV to phonons, so the emission peaks at 2.29 eV. Of that relaxation, 0.36 eV is the correction for the cell's size, mostly for the ions' polarisation beyond it. The motion and its forces are only those within the cell. By the forces that set off that motion, the phonons' mean energy is 88 meV, and so the Huang–Rhys factor is 14. That makes the band 0.79 eV wide at half its height in the cold, and 0.82 eV at 300 K. The two states' parabolas cross 1.0 eV up, which is the classical barrier to capture without light. Any error in HSE06's gap passes into these energies. Stiff modes rule the phonons' mean energy, so the Huang–Rhys factor is a lower bound. In our one test, HSE06 put the emission of C in GaN 0.6 eV too low.", "At a charge of −1 the extra electrons spread widely from each of the search's usual starting structures that settled in PBEsol, whose conduction band lies too low. So three distorted starting structures were relaxed again at a k-point where that band lies 0.26 eV higher. None gave a settled structure with those electrons localised in the gap. A DX centre isn't ruled out.", "The levels on the other sites are only for information, and are from r²SCAN+rVV10's energies in the first supercell, counted from HSE06's valence-band top. On O1 it costs 0.08 eV more in mid-gap, and has (+1/0) at 2.99 eV. On O3 it costs 0.12 eV more in mid-gap, and has (+1/0) at 3.09 eV.", "The remaining notes are on the crystal's structure and ground state.", "The crystal's relaxation moved far from the starting structure.", "The crystal lies 26 meV per atom above another structure of this formula, a measured one (COD 1540280) in space group C2/c."]}, "run_times": {"this_property": ["Our DFT code, r²SCAN single point, 2 runs (11 atoms): 8 s (72 k-points) and 14 s (240 k-points) on 4 vCPUs (AMD EPYC).", "Our DFT code, r²SCAN single point with band energies (11 atoms, 72 k-points, bands at 123 k-points): 7 s on 16 vCPUs (AMD EPYC).", "Our DFT code, r²SCAN single point with band energies, 2 runs (11 atoms): 8 s (135 k-points, bands at 4 k-points) and 9 s (72 k-points, bands at 19 k-points) on 4 vCPUs (AMD EPYC).", "Our DFT code, HSE06 single point with band energies (11 atoms, 36 k-points, bands at 5 k-points): 49 s on 16 vCPUs (AMD EPYC).", "Our DFT code, r²SCAN DFPT Γ-point phonons, permittivity and Born charges with their ground state (11 atoms, 72 k-points, further k-points of its own for the field's response): 19 s on 16 vCPUs (AMD EPYC).", "pydefect, finite-size charge corrections, 42 runs: 2 to 5 s each on 4 vCPUs, summing to 1.8 min.", "Its runs, timed or not, include those on the perfect crystal, and the semilocal search for the defect's structures."]}}